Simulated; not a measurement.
{"formula": "Sr3ErRhO6", "space_group": "R-3c", "property": "refractive index and optical absorption", "method": {"name": "r²SCAN by independent particles, moved to HSE06's gap, without excitons, local fields, phonons or spin–orbit coupling", "program": "our DFT code"}, "notes": ["The 4f electrons of Er are held in the core, so every transition from or to them is missing, and the real crystal can absorb light below these onsets.", "If this gap lies between the filled and the empty d levels of Rh, excitations within that shell can absorb light far below it.", "The onsets share the error of HSE06's gap. In our tests on 13 compounds of Ru, Rh or Os without moments, to which it gave under 2.3 eV, HSE06's gap was always wider than the measured one, by 0.35 eV on average.", "The remaining notes are on the crystal's structure and ground state.", "Er is calculated as trivalent, with its 4f electrons held in the core, so their moment and levels are left out. Its PAW file is pslibrary's, regenerated with an added f projector that was set by agreement with VASP.", "The gap in r²SCAN is usually too narrow, but the 4f levels that are left out, above all Pr's and Tb's, can really lie inside a wide gap, and make the real one narrower still."], "structure": {"cell": {"a": 9.762, "c": 11.264}, "sites": [["Sr", "18e", 0.3694, 0, 0.25], ["Er", "6a", 0, 0, 0.25], ["Rh", "6b", 0, 0, 0], ["O", "36f", 0.022, 0.1778, 0.3863]], "relaxed_in": "r²SCAN", "starting_structure": "a calculated one from the Materials Project"}, "values": {"refractive_index_at_long_wavelengths": 2.03, "electronic_permittivity": 4.12, "refractive_index_at_589_nm": 2.08, "refractive_index_at_589_nm_by_polarisation": {"across c": 2.03, "along c": 2.16}, "birefringence_at_long_wavelengths": 0.112, "birefringence_at_589_nm": 0.125, "abbe_number": 30, "onset_of_direct_absorption_at_1_per_μm_eV": 4.21, "onset_above_band_gap_eV": 0.11, "onset_of_direct_absorption_at_10_per_μm_eV": 4.35, "direct_absorption_at_589_nm_per_μm": 0, "efficiency_of_an_ideal_solar_cell_0.5_μm_thick_by_direct_absorption_percent": 0.0}, "ground_state": {"method": "r²SCAN", "program": "our DFT code", "energy_above_hull_meV_per_atom": 0, "magnetic_order_without_4f_moments": "none"}, "notes_on_the_results": {"notes": ["Every transition is moved up by 1.45 eV, which makes the least direct gap 4.17 eV, as in HSE06. The band gap in HSE06 is 4.10 eV, and without phonons nothing is absorbed between the two.", "The transition across r²SCAN's least direct gap, at Γ, is forbidden or nearly so: its Kane energy 2|p|²/m is under 0.01 eV. The first transition at that point whose mean Kane energy is 1 eV or more lies 1.71 eV higher.", "Up to 11 eV, the mean ε₂, smoothed, has peaks of 1.1 at 4.5 eV, 5.8 at 6.3 eV and 5.5 at 7.2 eV."], "on_the_method": {"known_error": "We have no test with 4f electrons held in the core, and in our tests on 54 other crystals with direct gaps over 1.2 eV, it missed the refractive index measured below the gap by 3% on average."}}, "run_times": {"this_property": ["Our DFT code, HSE06 single point with band energies (22 atoms, 32 k-points, bands at 1 k-point): 78 s on 16 vCPUs (AMD EPYC).", "Our DFT code, r²SCAN single point with independent-particle optics, 2 runs (22 atoms, 54 k-points): 25 s (1 k-point for the optics, 85 empty bands) and 16 min (117 empty bands) on 4 vCPUs (AMD EPYC).", "Together these used 87 vCPU-minutes."]}}